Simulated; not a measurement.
{"formula": "Cs8Au3Cl4F", "space_group": "R-3m", "property": "relaxed structure and formation energy", "method": {"name": "r²SCAN+rVV10", "program": "our DFT code"}, "notes": ["The values with spin–orbit coupling rest on a further run, with no atom moved. All the others leave it out. In our tests on six compounds, our DFT code and VASP differed by 0.01 eV per atom on average in the coupling's effect on the formation energy.", "The hull is built from a list of measured and predicted phases of these elements, in the same method. Most of those were relaxed by a learned potential and then loosely by DFT, which in a few left the potential's cell as it was.", "In our tests the cohesive energies of 22 transition metals missed by 0.4 eV per atom on average, and a compound carries its elements' errors in proportion.", "A label such as Cs1 counts that element's sites, in the structure's order.", "The formation energy is relative to bcc Cs, fcc Au, Cl₂ molecules and F₂ molecules.", "Our list of phases has no other structure of this formula, so none was compared.", "In our tests on compounds of Rh, Ir, Pd, Pt or Au with oxygen or a halogen, the gap in r²SCAN+rVV10 was typically 30 to 50% narrower than HSE06's, which may itself be too wide."], "caution": "Some of these results are doubtful; see the notes after them.", "structure": {"cell": {"a": 9.727, "c": 24.01}, "sites": [["Cs", "6c", 0, 0, 0.254], ["Cs", "18h", 0.1544, 0.8456, 0.5805], ["Au", "9d", 0.5, 0, 0.5], ["Cl", "3a", 0, 0, 0], ["Cl", "9e", 0.5, 0, 0], ["F", "3b", 0, 0, 0.5]], "relaxed_in": "r²SCAN+rVV10", "before_relaxation": {"source": "a calculated one from the Alexandria database", "space_group": "C2/m", "cell": {"a": 17.428, "b": 10.042, "c": 10.01, "beta": 124.56}, "sites": [["Cs", "4i", 0.2407, 0, 0.7326], ["Cs", "4i", 0.2552, 0, 0.2648], ["Cs", "8j", 0.0039, 0.2754, 0.2359], ["Au", "2a", 0, 0, 0], ["Au", "4e", 0.25, 0.25, 0], ["Cl", "2c", 0, 0, 0.5], ["Cl", "2d", 0, 0.5, 0.5], ["Cl", "4f", 0.25, 0.25, 0.5], ["F", "2b", 0, 0.5, 0]]}}, "values": {"formation_energy_eV_per_atom": -1.561, "energy_above_hull_meV_per_atom": 95, "cohesive_energy_eV_per_atom": 3.05, "band_gap_eV": 3.32, "density_g_per_cm3": 4.6, "volume_Å3_per_atom": 40.99, "magnetic_order": "none", "formation_energy_with_spin_orbit_eV_per_atom": -1.537, "band_gap_with_spin_orbit_eV": 3.27, "dimensions_of_bonding": 3, "is_polar": false, "nearest_neighbours_Å": {"Cs–F": 3.24, "Cs–Cl": 3.39, "Cs–Au": 3.5}, "neighbours": {"Cs1": "3 Cl at 3.39 Å and 3 Au at 3.50 Å", "Cs2": "1 F at 3.24 Å, 3 Cl (2 at 3.41 and 1 at 3.66 Å) and 2 Au at 3.50 Å [CsFCl₃, with angles of 87, 91, 95 and 178°]", "Au": "6 Cs at 3.50 Å [octahedron, angles 83 to 97°]", "Cl1": "6 Cs at 3.66 Å [ClCs₆ octahedron]", "Cl2": "6 Cs (2 at 3.39 and 4 at 3.41 Å) [ClCs₆ octahedron, angles 83 to 97°]", "F": "6 Cs at 3.24 Å [FCs₆ octahedron]"}, "lowest_mixture_of_other_formulas": [{"formula": "CsCl", "space_group": "Pm-3m", "share_of_atoms": 0.5, "formation_energy_eV_per_atom": -2.341, "structure_is_from": "the Materials Project"}, {"formula": "CsAu", "space_group": "Cmcm", "share_of_atoms": 0.375, "formation_energy_eV_per_atom": -0.321, "structure_is_from": "Alexandria"}, {"formula": "CsF", "space_group": "Fm-3m", "share_of_atoms": 0.125, "formation_energy_eV_per_atom": -2.919, "structure_is_from": "the Materials Project"}], "energy_above_that_mixture_meV_per_atom": 95}, "notes_on_the_results": {"notes": ["DFT reaches this structure both by itself and after a learned potential has taken the relaxation's first steps. No distortion of lower symmetry was looked for, except any that an order of spins or orbitals brings, so the crystal may be unstable against one.", "The crystal's relaxation began in space group C2/m with 16 atoms in the primitive cell, and ended within 0.03 Å of the higher symmetry of space group R-3m.", "The CsAu in the mixture lies 4 meV per atom below a measured form, which is in space group Pm-3m (COD 1517937).", "No moments survive from a start with parallel spins.", "Whether the band gap is direct is left open, since the calculated cell is nearly 4 copies of a smaller one, whose bands it folds together."], "on_the_method": {"known_error": "On compounds with a large volume per atom in our tests, it missed measured formation enthalpies by 0.06 eV per atom and volumes by 1.7% on average. Its competing phases and elements may have used any of our builds. Put on one zero, their energies agreed within 0.13 meV per atom in nine of ten, but about one magnetic run in fifty ended in another state."}}, "run_times": {"relaxation_and_ground_state": ["The learned potential PET-MAD, first guess at the structure, which DFT may not use (16 atoms): 14 s on 4 vCPUs (AMD EPYC).", "Our DFT code, r²SCAN+rVV10 single point, 2 runs (16 atoms, 16 k-points, spin-polarised): 7 to 16 s each on 16 vCPUs.", "Our DFT code, r²SCAN+rVV10 single point (16 atoms, 2×2×2 k-mesh): 22 s on 4 vCPUs (Intel Xeon).", "Our DFT code, r²SCAN+rVV10 relaxation, 3 runs (16 atoms): from 17 s (2×2×2 k-mesh, 6 steps) to 31 s (16 k-points, 8 steps) on 16 vCPUs (Intel Xeon), summing to 71 s.", "Our DFT code, r²SCAN+rVV10 single point with band energies, 2 runs (16 atoms, 16 k-points): 16 s (bands at 21 k-points) and 17 s (bands at 50 k-points) on 16 vCPUs (Intel Xeon).", "Our DFT code, r²SCAN+rVV10+SOC single point with band energies (16 atoms, 2×2×2 k-mesh, bands at 8 k-points): 26 s on 16 vCPUs (Intel Xeon).", "Together these used 43 vCPU-minutes."]}}